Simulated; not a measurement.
{"formula": "Y5Pd2Al", "space_group": "I4/mcm", "property": "plasma frequency and Fermi velocity", "method": {"name": "r²SCAN", "program": "The DFT code and BoltzTraP2 26.3.1", "known_error": "In our tests on 28 metals, its plasma frequencies missed the measured ones by 13% in the median and were mostly too high, most of all in the magnets Fe and FeSn, at 1.7 and 2.6 times the measured."}, "notes": ["BoltzTraP2 interpolated the bands from 851 irreducible k-points. The sums over the Fermi surface are at 300 K, without spin–orbit coupling. The plasma frequency is Drude's, unscreened. All electrons are taken to have one mean free path λ, which isn't calculated. Correlations that make electrons heavier are left out.", "These are the figures of the magnetic order that is given, and can change much with that order."], "caution": "The crystal's structure or ground state is in some doubt; see the notes after the results.", "structure": {"cell": {"a": 7.766, "c": 13.531}, "sites": [["Y", "4c", 0, 0, 0], ["Y", "16l", 0.161, 0.661, 0.1428], ["Pd", "8h", 0.3676, 0.8676, 0], ["Al", "4a", 0, 0, 0.25]], "relaxed_in": "r²SCAN", "starting_structure": "a calculated one from the Alexandria database"}, "values": {"plasma_frequency_eV": 2.13, "rms_fermi_velocity_1e5_m_per_s": 2.14, "resistivity_times_mean_free_path_1e-16_ohm_m2": 25.9, "lowest_plasma_frequency_eV": 2.07, "highest_plasma_frequency_eV": 2.25, "resistivity_times_mean_free_path_along_best_axis_1e-16_ohm_m2": 24.0, "resistivity_times_mean_free_path_along_worst_axis_1e-16_ohm_m2": 27.0, "spin_polarisation_of_current_percent": -4}, "ground_state": {"method": "r²SCAN", "program": "dft", "energy_above_hull_meV_per_atom": 21, "magnetic_order": "ferromagnetic"}, "notes_on_the_results": {"notes": ["The plasma frequency is 2.07 eV in the ab plane and 2.25 along c, with a root mean square of 2.13.", "The resistivity times λ is 27.0 × 10⁻¹⁶ Ω m² in the ab plane and 24.0 along c, with a harmonic mean of 25.9.", "The mean plasma frequency is 1.47 eV for the majority spin and 1.54 eV for the minority spin, which add in squares. In these sums the two spins have 0.50 and 0.47 states per eV and atom, with root-mean-square velocities of 2.06 and 2.22 × 10⁵ m/s. With one relaxation time, the current's spin polarisation is 4%, in favour of the minority spin.", "The remaining notes are on the crystal's structure and ground state.", "DFT often gives a metal weak moments that the real one lacks, so this one's may not be real."]}, "run_times": {"this_property": ["r²SCAN single point with band energies, 10 runs (16 atoms, 245 k-points, spin-polarised): from 34 s (bands at 27 k-points) to 1.8 min (bands at 320 k-points) on 16 vCPUs (AMD EPYC), summing to 12 min.", "BoltzTraP2, band interpolation and Boltzmann transport, 5 runs (16 atoms): from 3 s (18 bands, 27 irreducible k-points) to 11 s (19 bands, 851 irreducible k-points) on 4 vCPUs (Intel Xeon), summing to 26 s.", "Together these used 3.4 vCPU-hours."]}}